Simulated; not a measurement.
{"formula": "Fr2KScI6", "space_group": "Fm-3m", "property": "spin–orbit splittings at the band edges", "method": {"name": "r²SCAN with spin–orbit coupling", "program": "dft", "known_error": "In our tests on 11 semiconductors with no atom heavier than tellurium, r²SCAN's split-off energies were typically 5% under the measured ones (in Carrier and Wei, arXiv:cond-mat/0403409), while its gaps are usually too narrow, and its spin splittings have had only one test against measurement (Sakano et al., arXiv:1205.3005)."}, "notes": ["The bands, and so the gap, were made self-consistent with spin–orbit coupling, with no atom moved.", "The crystal has an inversion, which with time reversal keeps every level twofold, so no band's spins are split.", "The remaining notes are on the crystal's structure and ground state.", "Nearly all the compounds of Fr from which the hull is built are copies of like elements' compounds, so a missing competing phase is likelier than usual.", "The gap of a halide in r²SCAN+rVV10 is typically 25 to 35% too narrow, by our tests.", "With spin–orbit coupling a gap in r²SCAN+rVV10 is usually too narrow, so it needn't be nearer the real one than the gap without."], "structure": {"cell": {"a": 12.28}, "sites": [["Fr", "8c", 0.25, 0.25, 0.25], ["K", "4a", 0, 0, 0], ["Sc", "4b", 0.5, 0.5, 0.5], ["I", "24e", 0.2665, 0, 0]], "relaxed_in": "r²SCAN+rVV10", "starting_structure": "a guess, made by putting other elements into another crystal's structure, with its cell estimated from like compounds, by learned potentials and a fit to DFT's volumes"}, "values": {"r²SCAN_gap_without_the_coupling_eV": 2.72, "r²SCAN_gap_with_the_coupling_eV": 2.54, "valence_top_at": "Γ", "conduction_bottom_at": "X", "valence_spin_splitting_meV": 0, "valence_spin_splitting_coefficient_α_eV_Å": 0, "conduction_spin_splitting_meV": 0, "conduction_spin_splitting_coefficient_α_eV_Å": 0}, "ground_state": {"method": "r²SCAN+rVV10", "program": "dft", "energy_above_hull_meV_per_atom": 32, "magnetic_order": "none"}, "notes_on_the_results": {"notes": ["Without the coupling, the valence edge at Γ is a threefold level. With it, the second pair of levels there lies under 1 meV lower than the first, and the third 120 meV lower. The closest fit to one threefold level has a split-off energy of 120 meV. That doesn't count as a value, since without the coupling another level lies only 269 meV beyond it, and may be among those pairs.", "Without the coupling, the conduction edge isn't a threefold level that lies clear of the other bands, so it gets no split-off energy."]}, "run_times": {"this_property": ["r²SCAN single point, 2 runs (10 atoms): 11 s (3×3×3 k-mesh) and 20 s (5×5×5 k-mesh) on 4 vCPUs (Intel Xeon).", "r²SCAN single point with band energies, 2 runs (10 atoms, 3×3×3 k-mesh): 28 s (bands at 11 k-points) and 43 s (bands at 22 k-points) on 4 vCPUs (Intel Xeon).", "r²SCAN+SOC single point with band energies (10 atoms, 3×3×3 k-mesh, with a search for the band edges over many further k-points): 3.0 min on 16 vCPUs (Intel Xeon).", "Together these used 55 vCPU-minutes."]}}